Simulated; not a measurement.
{"formula": "KPb2InBr6", "space_group": "R3", "property": "relaxed structure and formation energy", "method": {"name": "r²SCAN+rVV10", "program": "dft"}, "notes": ["A learned potential took the relaxation's first steps, and DFT finished it. No distortion of lower symmetry was looked for, except any that an order of spins or orbitals brings, so the crystal may be unstable against one.", "The values with spin–orbit coupling rest on a further run, with no atom moved. All the others leave it out. In our tests on four compounds of Pb, formation energies lay 0.12 eV per atom below measured enthalpies on average without the coupling, and 0.03 below with it.", "The hull is built from a list of measured and predicted phases of these elements, in the same method. Most of those were relaxed by a learned potential and then loosely by DFT, which in a few left the potential's cell as it was.", "Without spin–orbit coupling, which lowers free atoms of Tl, Pb, Bi and Po, the cohesive energy is too high.", "A label such as Pb1 counts that element's sites, in the structure's order.", "The formation energy is relative to bcc K, fcc Pb, fcc In and solid Br₂.", "Our list of phases has no other structure of this formula, so none was compared.", "Without spin–orbit coupling, the gap in r²SCAN+rVV10 of a halide of Tl or Pb is typically about 10% too narrow.", "With spin–orbit coupling a gap in r²SCAN+rVV10 is usually too narrow, so it needn't be nearer the real one than the gap without."], "values": {"formation_energy_eV_per_atom": -1.135, "energy_above_hull_meV_per_atom": 60, "cohesive_energy_eV_per_atom": 3.0, "band_gap_eV": 2.85, "gap_is_direct": false, "least_direct_gap_eV": 3.03, "density_g_per_cm3": 4.69, "volume_Å3_per_atom": 37.1, "magnetic_order": "none", "formation_energy_with_spin_orbit_eV_per_atom": -1.076, "band_gap_with_spin_orbit_eV": 1.79, "least_direct_gap_with_spin_orbit_eV": 1.9, "dimensions_of_bonding": 3, "is_polar": true, "nearest_neighbours_Å": {"Pb–Br": 2.98, "K–Br": 3.25, "In–Br": 3.31}, "neighbours": {"K": "6 Br (3 at 3.25 and 3 at 3.37 Å)", "Pb1": "6 Br (3 at 2.98 and 3 at 3.04 Å) [PbBr₆ octahedron, angles 84 to 103°]", "Pb2": "6 Br (3 at 3.00 and 3 at 3.01 Å) [PbBr₆ octahedron, angles 84 to 99°]", "In": "6 Br at 3.31 Å", "Br1": "2 Pb at 3.00 and 3.04 Å, 1 K at 3.25 Å and 1 In at 3.31 Å", "Br2": "2 Pb at 2.98 and 3.01 Å (145° apart), 1 In at 3.31 Å and 1 K at 3.37 Å"}, "lowest_mixture_of_other_formulas": [{"formula": "KPb2Br5", "space_group": "P2_1/c", "share_of_atoms": 0.8, "formation_energy_eV_per_atom": -1.308, "structure_is_from": "the Materials Project"}, {"formula": "InBr", "space_group": "Cmcm", "share_of_atoms": 0.2, "formation_energy_eV_per_atom": -0.741, "structure_is_from": "the Materials Project"}], "energy_above_that_mixture_meV_per_atom": 60}, "structure": {"cell": {"a": 8.115, "c": 19.519}, "sites": [["K", "3a", 0, 0, 0], ["Pb", "3a", 0, 0, 0.2189], ["Pb", "3a", 0, 0, 0.7176], ["In", "3a", 0, 0, 0.499], ["Br", "9b", 0.066, 0.3657, 0.2865], ["Br", "9b", 0.0735, 0.7169, 0.7909]], "relaxed_in": "r²SCAN+rVV10", "before_relaxation": {"source": "a calculated one from the Alexandria database", "space_group": "R3", "cell": {"a": 8.104, "c": 20.788}, "sites": [["K", "3a", 0, 0, 0], ["Pb", "3a", 0, 0, 0.2095], ["Pb", "3a", 0, 0, 0.7109], ["In", "3a", 0, 0, 0.5036], ["Br", "9b", 0.0652, 0.3535, 0.2838], ["Br", "9b", 0.0671, 0.7168, 0.7848]]}}, "notes_on_the_results": {"notes": ["Through its 6 Br, Pb1 shares edges with 3 In, and corners with 6 Pb (Pb–Br–Pb 141 to 145°). Through its 6 Br, Pb2 shares a face with 1 In, and corners with 6 Pb (Pb–Br–Pb 141 to 145°) and 3 In. Through its 6 Br, In shares a face with 1 Pb, edges with 3 Pb, and corners with 3 Pb. That count leaves out K.", "No moments survive from a start with parallel spins.", "The band gap is indirect, from the zone-boundary point k = (0, 0, 1.5) to a point near k = (0.09, 0.07, 0.07). The least direct gap lies at a point near k = (0.04, 0, 0.04). Here k is in the reciprocal axes of the conventional cell."], "on_the_method": {"known_error": "On compounds with a large volume per atom in our tests, it missed measured formation enthalpies by 0.06 eV per atom and volumes by 1.7% on average. Its competing phases and elements may have used any of our builds. Put on one zero, their energies agreed within 0.13 meV per atom in nine of ten, but about one magnetic run in fifty ended in another state."}}, "run_times": {"relaxation_and_ground_state": ["The learned potential PET-MAD, first guess at the structure, which DFT may not use (10 atoms): 14 s on 4 vCPUs (AMD EPYC).", "r²SCAN+rVV10 single point, 2 runs (10 atoms): 9 s (16 k-points) and 15 s (3×3×3 k-mesh, spin-polarised) on 4 vCPUs (Intel Xeon).", "r²SCAN+rVV10 relaxation (10 atoms, 3×3×3 k-mesh, 8 steps): 43 s on 4 vCPUs (Intel Xeon).", "r²SCAN+rVV10 relaxation (10 atoms, 5×5×5 k-mesh, 2 steps): 11 s on 16 vCPUs (Intel Xeon).", "r²SCAN+rVV10 single point with band energies (10 atoms, 3×3×3 k-mesh, bands at 43 k-points): 6 s on 16 vCPUs (AMD EPYC).", "r²SCAN+rVV10 single point with band energies, 4 runs (10 atoms, 3×3×3 k-mesh): from 12 s (bands at 15 k-points) to 24 s (bands at 25 k-points) on 4 vCPUs (Intel Xeon), summing to 81 s.", "r²SCAN+rVV10+SOC single point with band energies, 2 runs (10 atoms, 16 k-points): 13 s (bands at 11 k-points) and 16 s (with a search for the band edges over many further k-points) on 16 vCPUs (Intel Xeon).", "Together these used 23 vCPU-minutes."]}}